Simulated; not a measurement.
{"formula": "EuAu2Si2", "space_group": "I4/mmm", "property": "surface energy and work function", "of": {"face": "(1 0 3)", "termination": "Au, with Si at 0.25 Å beneath it as cut"}, "method": {"name": "r²SCAN on a slab", "program": "dft", "known_error": "In our r²SCAN tests on four faces of Fe and Ni, work functions were 0.25 to 1.0 eV too low, and Fe's mean surface energy matched measurement; other magnets' are untested."}, "notes": ["The slab was started in the crystal's magnetic order, and no other was tried at the face.", "The surface stress is rough: in our test on one face of a metal, it went from 0.8 to 1.9 N/m with the mesh and the thickness.", "The moments are sizes, for each element's outermost atoms, however deep those lie. Each is within a sphere whose radius is about 0.4 of its atom's shortest bond, so a change in that bond at the face changes the value by that alone.", "The slab is bare and stoichiometric. A learned potential (PET-OMat) chose its cut and starting positions, from which r²SCAN relaxed it. A reconstruction may have been missed, and no other thickness was tried.", "The values leave out spin–orbit coupling.", "The remaining notes are on the crystal's structure and ground state.", "r²SCAN puts Eu's filled 4f levels too high, which narrows the gap of a compound of divalent Eu or closes it, and its volume can be 5% too small.", "r²SCAN can choose the wrong magnetic order in a metal."], "caution": "Some of these results are doubtful; see the notes after them.", "structure": {"cell": {"a": 4.353, "c": 10.139}, "sites": [["Eu", "2a", 0, 0, 0], ["Au", "4d", 0, 0.5, 0.25], ["Si", "4e", 0, 0, 0.385]], "relaxed_in": "r²SCAN", "starting_structure": "a measured one from the Crystallography Open Database", "slab": {"atoms": 20, "thickness_A": 10.7, "surface_cell": {"a": 4.35, "b": 8.55, "gamma": 104.7}}}, "values": {"surface_energy_J_per_m2": 0.86, "work_function_eV": 4.21, "tensile_surface_stress_averaged_over_directions_N_per_m": 0.3, "outer_atoms_move_out_from_slab_middle_A": {"Au": -0.29}, "moment_within_spheres_of_topmost_atoms_μB": {"Eu": 6.79}, "their_moment_within_spheres_in_the_crystal_μB": {"Eu": 6.76}}, "ground_state": {"method": "r²SCAN", "program": "dft", "energy_above_hull_meV_per_atom": 0, "magnetic_order": "antiferromagnetic"}, "notes_on_the_results": {"notes": ["Relaxing moves Au atoms by up to 1.2 Å, so the values are of a face that has rearranged, and may no longer end as it was cut.", "The cut breaks 16.7 Eu–Au (3.34 Å), 11.1 Eu–Si (3.29 Å), 5.6 Au–Au (3.08 Å), 5.6 Au–Si (2.57 Å) and 2.8 Si–Si (2.33 Å) bonds per nm², for the two new faces together.", "The remaining notes are on the crystal's structure and ground state.", "Spin–orbit coupling takes the ground state's density of states at the Fermi level from 0.47 to 0.58 per eV per atom."]}, "run_times": {"this_property": ["The learned potential PET-OMat, first guess at the structure, which DFT may not use (10 atoms): 7 s on 4 vCPUs (AMD EPYC).", "The learned potential PET-OMat, screening and relaxations of candidate slabs, 3 runs (at most 96 atoms): from 39 s (1 face) to 3.0 min (12 faces) on 16 vCPUs (AMD EPYC), summing to 4.5 min.", "r²SCAN relaxation in a fixed cell, 6 runs (spin-polarised, cell with vacuum): from 55 s (30 atoms, 45 k-points, 4 steps) to 3.0 min (30 atoms, 45 k-points, 5 steps) on 16 vCPUs (AMD EPYC), summing to 12 min.", "r²SCAN single point, 10 runs (spin-polarised): from 38 s (10 atoms, 1,183 k-points) to 2.6 min (30 atoms, 91 k-points, cell with vacuum) on 16 vCPUs (AMD EPYC), summing to 18 min.", "Together these used 9.3 vCPU-hours.", "These runs were for 6 cuts of its faces together."]}}